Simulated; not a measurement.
{"formula": "YMg2Pd", "space_group": "Cmcm", "property": "surface energy and work function", "of": {"face": "(0 0 1)", "termination": "Mg, with YPd at 1.63 Å beneath it as cut"}, "method": {"name": "r²SCAN on a slab", "program": "dft", "known_error": "In our r²SCAN tests, work functions were 0.2 eV too low on average and up to 0.7 (37 faces of 16 crystals), and five elements' mean surface energies within 21% of measurement; compounds' are untested."}, "notes": ["The surface stress is rough: in our test on one face of a metal, it went from 0.8 to 1.9 N/m with the mesh and the thickness.", "The slab is bare and stoichiometric. A learned potential (PET-OMat) chose its cut and starting positions, from which r²SCAN relaxed it. A reconstruction may have been missed, and no other thickness was tried."], "structure": {"cell": {"a": 4.186, "b": 10.139, "c": 8.288}, "sites": [["Y", "4c", 0, 0.0593, 0.25], ["Mg", "8f", 0, 0.35, 0.0537], ["Pd", "4c", 0, 0.7687, 0.25]], "relaxed_in": "r²SCAN", "starting_structure": "a calculated one from the Open Quantum Materials Database", "slab": {"atoms": 16, "thickness_A": 16.6, "surface_cell": {"a": 4.19, "b": 5.48, "gamma": 67.6}}}, "values": {"surface_energy_J_per_m2": 1.01, "work_function_eV": 3.27, "tensile_surface_stress_averaged_over_directions_N_per_m": 1.2, "outer_atoms_move_out_from_slab_middle_A": {"Mg": -0.09}}, "ground_state": {"method": "r²SCAN", "program": "dft", "energy_above_hull_meV_per_atom": 0, "magnetic_order": "none"}, "notes_on_the_results": {"notes": ["The cut breaks 18.8 Y–Mg (3.40 Å), 14.1 Mg–Mg (3.05 to 3.17 Å) and 9.4 Mg–Pd (2.79 Å) bonds per nm², for the two new faces together."]}, "run_times": {"this_property": ["The learned potential PET-OMat, first guess at the structure, which DFT may not use (8 atoms): 7 s on 4 vCPUs (Intel Xeon).", "The learned potential PET-OMat, screening and relaxations of candidate slabs, 3 runs (at most 112 atoms): from 21 s (1 face) to 2.7 min (13 faces) on 16 vCPUs, summing to 3.5 min.", "r²SCAN relaxation in a fixed cell, 3 runs (cell with vacuum, 4 steps): from 17 s (16 atoms, 81 k-points) to 57 s (48 atoms, 20 k-points) on 16 vCPUs (AMD EPYC), summing to 98 s.", "r²SCAN single point, 6 runs: from 13 s (8 atoms, 1,352 k-points) to 50 s (48 atoms, 42 k-points, cell with vacuum) on 16 vCPUs (AMD EPYC), summing to 2.9 min.", "Together these used 2.1 vCPU-hours.", "These runs were for 3 cuts of its faces together."]}}